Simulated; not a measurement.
{"formula": "HfTi2Ni3PdAs4", "space_group": "Pm", "property": "relaxed structure and formation energy", "method": {"name": "r²SCAN", "program": "dft", "known_error": "On compounds other than oxides and halides in our tests, it missed measured formation enthalpies by 0.06 eV per atom and volumes by 1.6% on average. Its competing phases and elements may have used any of our builds. Put on one zero, their energies agreed within 0.13 meV per atom in nine of ten, but about one magnetic run in fifty ended in another state."}, "notes": ["A learned potential took the relaxation's first steps, and DFT finished it. No distortion of lower symmetry was looked for, except any that an order of spins or orbitals brings, so the crystal may be unstable against one.", "The values with spin–orbit coupling rest on a further run, with no atom moved. All the others leave it out.", "The hull is built from a list of measured and predicted phases of these elements, in the same method. Most of those were relaxed by a learned potential and then loosely by DFT, which in a few left the potential's cell as it was.", "In our tests the cohesive energies of 22 transition metals missed by 0.4 eV per atom on average, and a compound carries its elements' errors in proportion.", "The states at the Fermi level are averaged over about 0.1 eV.", "A label such as Ti1 counts that element's sites, in the structure's order.", "The formation energy is relative to hcp Hf, ω-Ti (lower in r²SCAN than its usual form), ferromagnetic fcc Ni, fcc Pd (ferromagnetic in r²SCAN, unlike the real metal; the moments lower that metal by about 10 meV per Pd atom) and black As (not its usual form).", "Our list of phases has no other structure of this formula, so none was compared."], "structure": {"cell": {"a": 6.35, "b": 3.72, "c": 7.229, "beta": 90.71}, "sites": [["Hf", "1a", 0, 0, 0], ["Ti", "1a", 0.4905, 0, 0.1279], ["Ti", "1b", 0.9292, 0.5, 0.6198], ["Ni", "1a", 0.0878, 0, 0.3714], ["Ni", "1b", 0.3027, 0.5, 0.875], ["Ni", "1b", 0.8438, 0.5, 0.2546], ["Pd", "1a", 0.5992, 0, 0.737], ["As", "1a", 0.2108, 0, 0.6772], ["As", "1a", 0.7079, 0, 0.4161], ["As", "1b", 0.2258, 0.5, 0.2107], ["As", "1b", 0.6977, 0.5, 0.9482]], "relaxed_in": "r²SCAN", "before_relaxation": {"source": "a calculated one from the Open Quantum Materials Database", "space_group": "Pm", "cell": {"a": 6.361, "b": 3.745, "c": 7.301, "beta": 90.59}, "sites": [["Hf", "1a", 0, 0, 0], ["Ti", "1a", 0.4901, 0, 0.1286], ["Ti", "1b", 0.9274, 0.5, 0.622], ["Ni", "1a", 0.0859, 0, 0.3716], ["Ni", "1b", 0.302, 0.5, 0.8749], ["Ni", "1b", 0.8385, 0.5, 0.2558], ["Pd", "1a", 0.5984, 0, 0.7396], ["As", "1a", 0.2092, 0, 0.6767], ["As", "1a", 0.7026, 0, 0.4187], ["As", "1b", 0.2247, 0.5, 0.2109], ["As", "1b", 0.6969, 0.5, 0.9494]]}}, "values": {"formation_energy_eV_per_atom": -0.762, "energy_above_hull_meV_per_atom": 24, "cohesive_energy_eV_per_atom": 4.88, "band_gap_eV": 0.0, "states_at_fermi_level_per_eV_per_atom": 0.15, "unenhanced_sommerfeld_coefficient_mJ_per_K2_per_mol_of_atoms": 0.35, "density_g_per_cm3": 8.33, "volume_Å3_per_atom": 15.52, "magnetic_order": "none", "formation_energy_with_spin_orbit_eV_per_atom": -0.761, "band_gap_with_spin_orbit_eV": 0.0, "states_at_fermi_level_with_spin_orbit_per_eV_per_atom": 0.15, "dimensions_of_bonding": 3, "is_polar": true, "nearest_neighbours_Å": {"Ni–As": 2.34, "Pd–As": 2.43, "Ti–As": 2.49, "Hf–As": 2.7}, "neighbours": {"Hf": "5 As (3 at 2.70 and 2 at 2.79 Å), 5 Ni (1 at 2.74, 2 at 2.81 and 2 at 2.83 Å), 1 Pd at 3.16 Å and 4 Ti (1 at 3.24, 2 at 3.34 and 1 at 3.38 Å) [1 more As at 3.55 Å]", "Ti1": "5 As (1 at 2.49, 2 at 2.58 and 2 at 2.63 Å), 5 Ni (2 at 2.86, 2 at 3.05 and 1 at 3.12 Å), 1 Pd at 2.92 Å and 2 Hf at 3.24 and 3.38 Å", "Ti2": "5 As (2 at 2.61, 2 at 2.75 and 1 at 2.81 Å), 4 Ni (1 at 2.69, 2 at 2.78 and 1 at 2.99 Å), 2 Pd at 2.93 Å and 2 Hf at 3.34 Å [1 more As at 3.53 Å]", "Ni1": "4 As (1 at 2.34, 2 at 2.37 and 1 at 2.44 Å), 2 Ni at 2.56 Å, 1 Hf at 2.74 Å and 3 Ti (2 at 2.78 and 1 at 3.12 Å) [NiAs₄ tetrahedron, angles 101 to 116°]", "Ni2": "4 As (2 at 2.41, 1 at 2.48 and 1 at 2.56 Å), 2 Hf at 2.83 Å, 2 Pd at 2.84 Å and 3 Ti (2 at 2.86 and 1 at 2.99 Å)", "Ni3": "4 As (2 at 2.36, 1 at 2.39 and 1 at 2.45 Å), 2 Ni at 2.56 Å, 3 Ti (1 at 2.69 and 2 at 3.05 Å) and 2 Hf at 2.81 Å [NiAs₄ tetrahedron, angles 104 to 116°]", "Pd": "4 As (1 at 2.43, 2 at 2.48 and 1 at 2.50 Å), 2 Ni at 2.84 Å, 3 Ti (1 at 2.92 and 2 at 2.93 Å) and 1 Hf at 3.16 Å [PdAs₄ tetrahedron, angles 97 to 121°]", "As1": "3 Ni (1 at 2.34 and 2 at 2.41 Å), 1 Pd at 2.50 Å, 2 Ti at 2.61 Å and 1 Hf at 2.70 Å", "As2": "3 Ni (2 at 2.36 and 1 at 2.44 Å), 1 Pd at 2.43 Å and 3 Ti (1 at 2.49 and 2 at 2.75 Å)", "As3": "4 Ni (2 at 2.37, 1 at 2.45 and 1 at 2.48 Å), 2 Ti at 2.58 Å and 2 Hf at 2.79 Å", "As4": "2 Ni at 2.39 and 2.56 Å, 2 Pd at 2.48 Å, 3 Ti (2 at 2.63 and 1 at 2.81 Å) and 2 Hf at 2.70 Å"}, "shortest_distances_of_other_pairs_Å": {"Hf–Hf": 3.72, "Ti–Ti": 3.72, "Pd–Pd": 3.72}, "lowest_mixture_of_other_formulas": [{"formula": "Ti3Ni4As4", "space_group": "Pm", "share_of_atoms": 0.667, "formation_energy_eV_per_atom": -0.76, "structure_is_from": "OQMD"}, {"formula": "Hf3Pd4As4", "space_group": "Pm", "share_of_atoms": 0.215, "formation_energy_eV_per_atom": -0.847, "structure_is_from": "OQMD"}, {"formula": "Hf3Ni3As4", "space_group": "I-43d", "share_of_atoms": 0.1, "formation_energy_eV_per_atom": -0.851, "structure_is_from": "Alexandria"}, {"formula": "HfPd5As", "space_group": "P4/mmm", "share_of_atoms": 0.017, "formation_energy_eV_per_atom": -0.684, "structure_is_from": "Alexandria"}, {"formula": "NiPd2As2", "space_group": "Ibam", "share_of_atoms": 0.002, "formation_energy_eV_per_atom": -0.381, "structure_is_by_analogy": true}], "energy_above_that_mixture_meV_per_atom": 24}, "notes_on_the_results": {"notes": ["Through its 5 As, Hf shares edges with 2 Hf, 4 Ti, 5 Ni and 1 Pd, and corners with 4 Ti, 5 Ni and 3 Pd. Through its 5 As, Ti1 shares edges with 2 Hf, 2 Ti, 5 Ni and 1 Pd, and corners with 4 Hf, 4 Ti (Ti–As–Ti 133 to 136°), 5 Ni and 3 Pd. Through its 5 As, Ti2 shares edges with 2 Hf, 2 Ti, 4 Ni and 2 Pd, and corners with 4 Ti (Ti–As–Ti 133 to 136°), 6 Ni and 2 Pd. Through its 4 As, Ni1 shares edges with 1 Hf, 3 Ti and 2 Ni, and corners with 3 Hf, 3 Ti, 6 Ni (Ni–As–Ni 104 to 130°) and 2 Pd. Through its 4 As, Ni2 shares edges with 2 Hf, 3 Ti and 2 Pd, and corners with 2 Hf, 3 Ti and 8 Ni (Ni–As–Ni 101 to 130°). Through its 4 As, Ni3 shares edges with 2 Hf, 3 Ti and 2 Ni, and corners with 5 Ti, 4 Ni (Ni–As–Ni 104 to 124°) and 4 Pd. Through its 4 As, Pd shares edges with 1 Hf, 3 Ti and 2 Ni, and corners with 3 Hf, 5 Ti, 6 Ni and 2 Pd (Pd–As–Pd 97°).", "No lower state came from starting with parallel spins.", "It has no gap, as the valence and conduction bands overlap, by at least 0.28 eV.", "With spin–orbit coupling it has no gap, as the valence and conduction bands overlap by at least 0.27 eV. Without it there is none, as they overlap by at least 0.28 eV. The two overlaps come from different k-points, so a change in them needn't all be the coupling's."]}, "run_times": {"relaxation_and_ground_state": ["The learned potential PET-OMat, first guess at the structure, which DFT may not use (11 atoms): 16 s on 4 vCPUs (AMD EPYC).", "r²SCAN single point, 2 runs (11 atoms): 24 s (192 k-points, light settings) and 25 s (48 k-points, spin-polarised) on 4 vCPUs (AMD EPYC).", "r²SCAN single point, 3 runs (11 atoms): from 12 s (192 k-points, spin-polarised, light settings) to 19 s (512 k-points) on 16 vCPUs (AMD EPYC), summing to 48 s.", "r²SCAN relaxation (11 atoms, 216 k-points, 5 steps): 22 s on 16 vCPUs (AMD EPYC).", "r²SCAN single point with band energies, 2 runs (11 atoms, 252 k-points): 30 s (bands at 365 k-points) and 75 s (bands at 1,166 k-points) on 16 vCPUs (AMD EPYC).", "r²SCAN single point with band energies (11 atoms, 252 k-points, bands at 15 k-points): 39 s on 4 vCPUs (AMD EPYC).", "r²SCAN single point with density of states (11 atoms, 96 k-points, 768-point k-mesh for the density of states): 18 s on 16 vCPUs (AMD EPYC).", "r²SCAN+SOC single point with density of states (11 atoms, 96 k-points, 768-point k-mesh for the density of states): 69 s on 16 vCPUs (AMD EPYC).", "r²SCAN+SOC single point with band energies (11 atoms, 96 k-points, bands at 15 k-points): 29 s on 16 vCPUs (AMD EPYC).", "Together these used 85 vCPU-minutes."]}}